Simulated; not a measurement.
{"material": "amorphous Zn₇₀Si₃₀ oxide", "nominal_atomic_percent": {"O": 56.52, "Si": 13.04, "Zn": 30.43}, "how_its_cells_were_made": "The learned potential PET-MAD-S 1.6 cooled 6 melts of about 100 atoms (starting temperature 3200 to 3800 K) at 71 to 84 K/ps, with its pressure corrected to DFT's, to 45% of their starting temperature, and then to 300 K in a few ps. VASP, in r²SCAN+rVV10 without spin, then relaxed each glass's atoms and volume at 0 K. Springs kept the hot anions from pairing. So fast a quench leaves more disorder than a real glass has, and the composition may really crystallise or unmix.", "cell": "Number 4 of 6. One cell's values scatter about the glass's.", "atoms_in_the_cell": {"O": 56, "Si": 13, "Zn": 30}, "structure": {"method": "A learned potential's quench, last relaxed in r²SCAN+rVV10 by our DFT code.", "cubic_cell_side_angstrom": 10.727, "positions_angstrom": {"O": [[6.86, 7.65, 7.17], [0.08, 5.91, 3.87], [1.09, 3.42, 5.87], [6.49, 8.69, 1.5], [2.97, 1.84, 4.44], [9.37, 4.25, 6.37], [6.17, 4.83, 9.2], [2.42, 10.27, 3.35], [6.03, 5.91, 1.5], [1.66, 9.93, 8.7], [4.04, 3.48, 10.69], [7.68, 0.31, 3.45], [0.07, 0.35, 7.06], [8.49, 1.96, 5.41], [7.42, 5.16, 4.46], [10.58, 2.89, 3.3], [6.94, 10.0, 8.96], [4.27, 10.02, 8.53], [6.81, 3.65, 6.55], [2.65, 5.5, 5.92], [2.97, 1.01, 10.18], [4.91, 10.68, 4.18], [8.9, 9.75, 0.45], [0.6, 10.34, 1.21], [0.28, 7.16, 0.38], [7.99, 3.18, 10.48], [7.91, 7.05, 0.01], [9.89, 9.04, 8.61], [4.25, 1.53, 2.29], [9.4, 6.79, 6.49], [9.31, 1.49, 1.17], [2.92, 5.9, 10.36], [3.11, 4.82, 2.62], [5.21, 5.55, 5.72], [5.47, 7.46, 10.13], [0.72, 8.91, 5.5], [4.1, 6.54, 7.89], [9.23, 5.22, 8.85], [5.51, 3.26, 4.26], [6.79, 8.26, 4.43], [2.71, 3.75, 8.08], [0.7, 5.38, 7.63], [9.13, 5.09, 1.51], [0.55, 3.65, 10.47], [1.75, 7.84, 2.83], [3.84, 7.87, 5.54], [9.6, 8.36, 3.13], [5.52, 1.53, 8.82], [8.92, 9.67, 5.95], [6.59, 1.09, 0.7], [10.42, 0.72, 9.68], [8.51, 2.43, 8.07], [7.46, 2.9, 2.38], [6.04, 10.61, 6.62], [3.09, 9.06, 10.61], [10.62, 0.38, 4.42]], "Si": [[10.02, 0.17, 0.47], [9.81, 5.52, 7.38], [5.71, 0.04, 8.21], [7.76, 2.16, 0.99], [6.19, 4.37, 5.2], [3.6, 0.61, 3.53], [0.12, 10.34, 8.51], [6.42, 7.3, 0.68], [8.32, 3.0, 6.59], [1.84, 4.42, 6.88], [10.44, 10.17, 5.75], [3.95, 6.43, 6.28], [3.01, 10.27, 9.53]], "Zn": [[9.5, 8.08, 10.29], [6.64, 3.02, 8.81], [0.41, 9.66, 3.03], [7.73, 9.09, 3.01], [7.49, 0.19, 5.41], [1.11, 1.91, 4.62], [7.95, 5.16, 10.38], [6.2, 6.59, 8.48], [1.04, 5.59, 10.26], [4.69, 1.7, 0.29], [7.5, 6.92, 5.51], [4.17, 5.13, 1.05], [1.9, 6.01, 3.26], [10.22, 7.5, 4.86], [9.73, 3.12, 9.37], [2.33, 2.84, 9.91], [10.41, 4.27, 4.66], [10.43, 3.64, 1.56], [6.97, 9.98, 0.13], [2.49, 8.68, 4.46], [6.1, 1.48, 3.26], [1.69, 8.47, 1.01], [7.44, 4.9, 2.53], [9.99, 6.73, 2.11], [9.11, 1.61, 3.54], [8.12, 8.96, 7.68], [4.17, 4.71, 9.09], [5.4, 9.15, 5.33], [3.73, 3.33, 3.49], [3.64, 7.52, 9.58]]}}, "density": {"method": "The volume that VASP's r²SCAN+rVV10 gave after the learned potential's quench.", "known_error": "It was 4% from the measured density (root mean square) in 45 oxide glasses and dense films.", "g_per_cm3": 4.34}, "thermal_conductivity": {"method": "Calculated by the harmonic theory of Allen and Feldman, in r²SCAN+rVV10 without spin, by our plane-wave PAW DFT code. That relaxed the cell's atoms again at its volume, to 0.003 eV/Å, and found its force constants by perturbation theory, at 500 eV and Γ. They were interpolated to 4×4×4 wavevectors, with the long-ranged forces of the Born charges. A mode's diffusivity sums its couplings to the others by the heat flux, and we gave that sum's delta function a Gaussian's standard deviation of 1.1 meV, which is four spacings of the lower half of the modes. The modes have Bose–Einstein statistics, and the structure is frozen at every temperature. Anharmonicity, the long free paths of sound waves, any electrons' heat and a film's interfaces are left out.", "known_error": "It usually reads low, and it failed its check on films. For about 55 bulk oxide glasses at room temperature, it gave a median 0.8 of the measured value, and 0.65 to 1.1 for eight in ten. About a quarter of those were measured as diffusivities, which we multiplied by our own heat capacities. For 19 oxide and nitride films the median was 0.8 too, but that range was 0.5 to 1.6, and it predicted the changes between one laboratory's films no better than assuming none. In–Zn and In–Ga–Zn oxides read 0.45 to 0.75, and no oxide of Hf or Zr could be checked. Other temperatures are nearly unchecked, and the cold values can be much lower still, as Si₃N₄'s was at 100 K.", "at_300_k_w_per_m_k": 0.698, "along_x_y_and_z_at_300_k_w_per_m_k": [0.75, 0.684, 0.662], "by_temperature_w_per_m_k": {"100 K": 0.417, "150 K": 0.534, "200 K": 0.609, "250 K": 0.661, "300 K": 0.698, "400 K": 0.748, "500 K": 0.777, "600 K": 0.796}}, "dielectric_response": {"method": "Perturbation theory in r²SCAN+rVV10 by our DFT code, on a shifted 2×2×2 mesh, with the ions' part from the harmonic modes at Γ. One soft mode can dominate that part in a cell.", "known_error": "These weren't themselves checked against measurements. In 356 oxide cells both constants were a median 2% above those of a method in VASP, whose static constant erred by about 25% against measured oxides. That one was 1.6 to 1.8 times too high for five of nine films with much La or Zr, and only 0.4 to 0.6 of the four highest measured constants, those of Nb₂O₅, SrTa₂O₆, LaLuO₃ and a bismuth borate.", "electronic_dielectric_constant": 3.21, "static_dielectric_constant": 9.44, "mean_born_charges_e": {"O": -1.85, "Si": 3.21, "Zn": 2.07}}, "run_times": ["r²SCAN+rVV10 relaxation, perturbation theory with a field and Allen–Feldman sums in our DFT code (99 atoms): 530 s on 16 vCPUs (AMD EPYC)."]}